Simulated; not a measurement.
{"formula": "Tl2Te3", "space_group": "C2/c", "property": "band gap", "method": {"name": "HSE06, without phonons or spin–orbit coupling, but for the values that name the coupling", "program": "dft", "known_error": "In our tests on 56 compounds of Tl, Pb or Bi, HSE06 without spin–orbit coupling missed the measured gap by 0.5 eV on average, and was usually too wide."}, "notes": ["HSE06's band edges were sought on its k-mesh, at points where the ground state's bands lie at or near their edges, and where its own levels pointed to a narrower gap. So a place that symmetry doesn't fix is usually taken from those bands, and is only rough.", "The change that spin–orbit coupling makes to the gap is from HSE06 made self-consistent with it.", "In our tests on 16 gaps under 4 eV, HSE06 with the coupling was 0.2 eV narrower than measured on average, and it can be 1 eV narrower in an ionic crystal.", "Coordinates of k are in the reciprocal axes of the conventional cell."], "caution": "The crystal's structure or ground state is in some doubt; see the notes after the results.", "values": {"band_gap_eV": 0.91, "gap_type": "indirect", "valence_top_at": "near k = (0, 0.12, 0)", "conduction_bottom_at": "near k = (0.92, 0, −0.21)", "least_direct_gap_eV": 1.1, "least_direct_gap_at": "near k = (0.25, 0.03, 0.17)", "band_gap_with_spin_orbit_eV": 0.67, "least_direct_gap_with_spin_orbit_eV": 0.94}, "measured": ["The measured band gap is 0.68 eV, at an unstated temperature, taken here to be of the form with space group C2/c (quoted by Tao et al., arXiv:1111.0793, 2011).", "A measured gap includes the effects of vibrations and of spin–orbit coupling, which usually narrow it, and an optical one is lower again by the exciton's binding. Where the gap is indirect, a value that isn't said to be direct or indirect may be the lowest direct gap.", "Measured: band gap 0.7 eV (single crystal, conductivity and Hall effect).", "Measured: band gap 0.68 eV.", "Measured: band gap 0.7 eV."], "structure": {"cell": {"a": 13.274, "b": 6.563, "c": 7.997, "beta": 106.7}, "sites": [["Tl", "8f", 0.107, 0.1559, 0.4493], ["Te", "4e", 0, 0.6389, 0.25], ["Te", "8f", 0.1822, 0.3557, 0.0786]], "relaxed_in": "r²SCAN+rVV10", "starting_structure": "a calculated one from the Materials Project"}, "ground_state": {"method": "r²SCAN+rVV10", "program": "dft", "energy_above_hull_meV_per_atom": 0, "band_gap_eV": 0.7, "band_gap_with_spin_orbit_eV": 0.5, "magnetic_order": "none"}, "notes_on_the_results": {"notes": ["The remaining notes are on the crystal's structure and ground state.", "Only estimates put some other structures of this formula higher, so one may still be lower. They rest partly on a stored DFT result in the DFT code's r²SCAN, shifted by a fit to the scale of the DFT code's r²SCAN+rVV10, and partly on a structure that a learned potential relaxed, and DFT didn't."]}, "run_times": {"this_property": ["HSE06 single point with band energies, 2 runs (10 atoms): 17 s (15 k-points, bands at 4 k-points) and 41 s (48 k-points, bands at 10 k-points) on 16 vCPUs (AMD EPYC).", "HSE06+SOC single point with band energies (10 atoms, 15 k-points, bands at 4 k-points): 1.7 min on 32 vCPUs (AMD EPYC).", "Together these used 69 vCPU-minutes."]}}